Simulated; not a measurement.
{"series": "Se on As in GaAs", "what_changes": "the dopant's concentration, and with it the shape of its ordered array", "about": "These values are gathered from the members' own records, and the series may have further members that aren't given here. A pair of members is compared in the methods that have both. The methods disagree on it if two put it in opposite orders, each by more than any stated margin, and it's otherwise too close to tell if one is within that margin. Signs are counted likewise. A percentage is null where the mean size is within the margin. Agreement between methods doesn't show that they're right.", "quantities": [{"quantity": "free electrons for each dopant, with holes negative", "methods_and_checks": ["Plane-wave PAW calculations in VASP 6.6.1 (our patched build) of ordered supercells with the undoped lattice, on r²SCAN's structures (with rVV10 in a layered host), with no spin–orbit coupling. Our own script unfolds their bands onto the host's."], "members": [{"member": "1.56% of the As sites (3.4×10²⁰ cm⁻³)", "r²SCAN": 1.0, "TASK": 1.0, "LAK": 1.0}, {"member": "3.12% of the As sites (6.9×10²⁰ cm⁻³)", "HSE06": 1.0, "r²SCAN": 1.0, "TASK": 1.0, "LAK": 1.0}, {"member": "3.7% of the As sites (8.1×10²⁰ cm⁻³)", "note": "In HSE06, r²SCAN, TASK and LAK its effect on the Fermi level is uncertain.", "HSE06": 1.0, "r²SCAN": 1.0, "TASK": 1.0, "LAK": 1.0}, {"member": "6.25% of the As sites (1.4×10²¹ cm⁻³)", "note": "In HSE06, r²SCAN, TASK and LAK its effect on the Fermi level is uncertain.", "HSE06": 1.0, "r²SCAN": 1.0, "TASK": 1.0, "LAK": 1.0}], "agreement": {"margin": 0.15, "all methods": {"on_each_member's_sign": {"agree": 4, "disagree": 0}, "on_each_pair's_order": {"agree": 0, "disagree": 0, "too_close_to_tell": 6}}, "TASK against r²SCAN": {"on_each_member's_sign": {"agree": 4, "disagree": 0}, "on_each_pair's_order": {"agree": 0, "disagree": 0, "too_close_to_tell": 6}, "mean_difference": 0.0, "mean_absolute_difference_as_percent_of_the_mean_size": 0.0, "mean_absolute_difference_in_changes_between_members_as_percent_of_their_mean_size": null}, "LAK against r²SCAN": {"on_each_member's_sign": {"agree": 4, "disagree": 0}, "on_each_pair's_order": {"agree": 0, "disagree": 0, "too_close_to_tell": 6}, "mean_difference": 0.0, "mean_absolute_difference_as_percent_of_the_mean_size": 0.0, "mean_absolute_difference_in_changes_between_members_as_percent_of_their_mean_size": null}, "HSE06 against r²SCAN": {"on_each_member's_sign": {"agree": 3, "disagree": 0}, "on_each_pair's_order": {"agree": 0, "disagree": 0, "too_close_to_tell": 3}, "mean_difference": 0.0, "mean_absolute_difference_as_percent_of_the_mean_size": 0.0, "mean_absolute_difference_in_changes_between_members_as_percent_of_their_mean_size": null}}}, {"quantity": "the change in the gap between the host's band edges, at the undoped lattice, in eV", "methods_and_checks": ["Plane-wave PAW calculations in VASP 6.6.1 (our patched build) of ordered supercells with the undoped lattice, on r²SCAN's structures (with rVV10 in a layered host), with no spin–orbit coupling. Our own script unfolds their bands onto the host's. None of these functionals has the carriers' dynamical screening, which narrows a real doped crystal's gap, and only the hybrid has part of their exchange. The gap's narrowing by carriers missed our check: for Si in β-Ga₂O₃ and Zn in GaAs, HSE06 gave only about 12% of that inferred from measurements, and the meta-GGAs about 5%. For 11 isovalent dopants in tetrahedral hosts and In₂O₃, HSE06's change of gap, with the lattice free, always had the measured sign, and a median error of 0.02 eV, or 18% (15 to 34% in the meta-GGAs). It missed our check on the differences between one host's dopants. The array's shape matters. For 147 dopants in two shapes of cell, scaled to one concentration, r²SCAN's change of gap differed by a median of 0.012 eV (28% of it), and for one in ten by over 0.04 eV, or more than its own size. The edges are the host's own, at Γ and at Γ, and each is the mean of any states that the dopant splits, at one k-point of the cell. Its own states, a split-off one or another valley may lie further into the gap."], "members": [{"member": "1.56% of the As sites (3.4×10²⁰ cm⁻³)", "r²SCAN": -0.029, "TASK": -0.036, "LAK": -0.048}, {"member": "3.12% of the As sites (6.9×10²⁰ cm⁻³)", "HSE06": -0.051, "r²SCAN": -0.031, "TASK": -0.046, "LAK": -0.056}, {"member": "3.7% of the As sites (8.1×10²⁰ cm⁻³)", "note": "In HSE06, r²SCAN, TASK and LAK its effect on the Fermi level is uncertain.", "HSE06": -0.116, "r²SCAN": -0.059, "TASK": -0.073, "LAK": -0.091}, {"member": "6.25% of the As sites (1.4×10²¹ cm⁻³)", "note": "In HSE06, r²SCAN, TASK and LAK its effect on the Fermi level is uncertain.", "HSE06": -0.062, "r²SCAN": -0.036, "TASK": -0.039, "LAK": -0.053}], "agreement": {"margin": 0.01, "all methods": {"on_each_member's_sign": {"agree": 4, "disagree": 0}, "on_each_pair's_order": {"agree": 3, "disagree": 0, "too_close_to_tell": 3}}, "TASK against r²SCAN": {"on_each_member's_sign": {"agree": 4, "disagree": 0}, "on_each_pair's_order": {"agree": 3, "disagree": 0, "too_close_to_tell": 3}, "mean_difference": -0.00975, "mean_absolute_difference_as_percent_of_the_mean_size": 25.2, "mean_absolute_difference_in_changes_between_members_as_percent_of_their_mean_size": 45.3}, "LAK against r²SCAN": {"on_each_member's_sign": {"agree": 4, "disagree": 0}, "on_each_pair's_order": {"agree": 3, "disagree": 0, "too_close_to_tell": 3}, "mean_difference": -0.0232, "mean_absolute_difference_as_percent_of_the_mean_size": 60.0, "mean_absolute_difference_in_changes_between_members_as_percent_of_their_mean_size": 53.7}, "HSE06 against r²SCAN": {"on_each_member's_sign": {"agree": 3, "disagree": 0}, "on_each_pair's_order": {"agree": 2, "disagree": 0, "too_close_to_tell": 1}, "mean_difference": -0.0343, "mean_absolute_difference_as_percent_of_the_mean_size": 81.7, "mean_absolute_difference_in_changes_between_members_as_percent_of_their_mean_size": 132.1}}}, {"quantity": "the Fermi level's depth into the conduction band, in eV", "methods_and_checks": ["Plane-wave PAW calculations in VASP 6.6.1 (our patched build) of ordered supercells with the undoped lattice, on r²SCAN's structures (with rVV10 in a layered host), with no spin–orbit coupling. Our own script unfolds their bands onto the host's. The rise of the absorption edge, or of the Fermi level over the valence edge, missed our check: for 10 donors in oxides and GaN, HSE06's was always above the measured one, by a median of 0.24 eV, or 82%, and the meta-GGAs' by 0.23 to 0.29 eV. It had the right order in 39 of the 41 pairs of one lab's samples that differ by over 0.05 eV. Between two shapes of cell, for 120 donors and acceptors in r²SCAN, the dopant's effect on the Fermi level differed by a median of 0.006 eV (2% of its depth), and for one in ten by over 0.04 eV (9%). Its effect on the mass differed by under 4% of the mass for nine in ten."], "members": [{"member": "1.56% of the As sites (3.4×10²⁰ cm⁻³)", "r²SCAN": 0.648, "TASK": 0.566, "LAK": 0.52}, {"member": "3.12% of the As sites (6.9×10²⁰ cm⁻³)", "HSE06": 0.748, "r²SCAN": 0.756, "TASK": 0.669, "LAK": 0.617}, {"member": "3.7% of the As sites (8.1×10²⁰ cm⁻³)", "note": "In HSE06, r²SCAN, TASK and LAK its effect on the Fermi level is uncertain.", "HSE06": 0.867, "r²SCAN": 0.845, "TASK": 0.76, "LAK": 0.713}, {"member": "6.25% of the As sites (1.4×10²¹ cm⁻³)", "note": "In HSE06, r²SCAN, TASK and LAK its effect on the Fermi level is uncertain.", "HSE06": 0.904, "r²SCAN": 0.921, "TASK": 0.854, "LAK": 0.755}], "agreement": {"margin": 0.03, "all methods": {"on_each_member's_sign": {"agree": 4, "disagree": 0}, "on_each_pair's_order": {"agree": 6, "disagree": 0}}, "TASK against r²SCAN": {"on_each_member's_sign": {"agree": 4, "disagree": 0}, "on_each_pair's_order": {"agree": 6, "disagree": 0}, "mean_difference": -0.0803, "mean_absolute_difference_as_percent_of_the_mean_size": 10.1, "mean_absolute_difference_in_changes_between_members_as_percent_of_their_mean_size": 6.9}, "LAK against r²SCAN": {"on_each_member's_sign": {"agree": 4, "disagree": 0}, "on_each_pair's_order": {"agree": 6, "disagree": 0}, "mean_difference": -0.141, "mean_absolute_difference_as_percent_of_the_mean_size": 17.8, "mean_absolute_difference_in_changes_between_members_as_percent_of_their_mean_size": 13.3}, "HSE06 against r²SCAN": {"on_each_member's_sign": {"agree": 3, "disagree": 0}, "on_each_pair's_order": {"agree": 3, "disagree": 0}, "mean_difference": -0.001, "mean_absolute_difference_as_percent_of_the_mean_size": 1.9, "mean_absolute_difference_in_changes_between_members_as_percent_of_their_mean_size": 23.6}}}, {"quantity": "the electrons' optical mass, in free electron masses", "methods_and_checks": ["Plane-wave PAW calculations in VASP 6.6.1 (our patched build) of ordered supercells with the undoped lattice, on r²SCAN's structures (with rVV10 in a layered host), with no spin–orbit coupling. Our own script unfolds their bands onto the host's. The masses missed our check against measured plasma energies: for 10 pairs of host and dopant, HSE06's median error was 32%, and the meta-GGAs' 19 to 34%. In HSE06, Mo in In₂O₃ got no mass, and counts as a miss. P in Ge was within 1%, Sn in In₂O₃ about 10% too light, C in GaAs 45% too heavy, and Nb in SrTiO₃ 65% too light. Two labs' masses for Al in ZnO themselves differ by a factor of 1.8. Between two shapes of cell, for 120 donors and acceptors in r²SCAN, the dopant's effect on the Fermi level differed by a median of 0.006 eV (2% of its depth), and for one in ten by over 0.04 eV (9%). Its effect on the mass differed by under 4% of the mass for nine in ten."], "members": [{"member": "1.56% of the As sites (3.4×10²⁰ cm⁻³)", "r²SCAN": 0.18, "TASK": 0.193, "LAK": 0.194}, {"member": "3.12% of the As sites (6.9×10²⁰ cm⁻³)", "HSE06": 0.2, "r²SCAN": 0.203, "TASK": 0.214, "LAK": 0.218}, {"member": "3.7% of the As sites (8.1×10²⁰ cm⁻³)", "note": "In HSE06, r²SCAN, TASK and LAK its effect on the Fermi level is uncertain.", "HSE06": 0.209, "r²SCAN": 0.211, "TASK": 0.222, "LAK": 0.224}, {"member": "6.25% of the As sites (1.4×10²¹ cm⁻³)", "note": "In HSE06, r²SCAN, TASK and LAK its effect on the Fermi level is uncertain.", "HSE06": 0.238, "r²SCAN": 0.239, "TASK": 0.244, "LAK": 0.254}], "agreement": {"margin": 0.02, "all methods": {"on_each_member's_sign": {"agree": 4, "disagree": 0}, "on_each_pair's_order": {"agree": 5, "disagree": 0, "too_close_to_tell": 1}}, "TASK against r²SCAN": {"on_each_member's_sign": {"agree": 4, "disagree": 0}, "on_each_pair's_order": {"agree": 5, "disagree": 0, "too_close_to_tell": 1}, "mean_difference": 0.01, "mean_absolute_difference_as_percent_of_the_mean_size": 4.8, "mean_absolute_difference_in_changes_between_members_as_percent_of_their_mean_size": 13.0}, "LAK against r²SCAN": {"on_each_member's_sign": {"agree": 4, "disagree": 0}, "on_each_pair's_order": {"agree": 5, "disagree": 0, "too_close_to_tell": 1}, "mean_difference": 0.0143, "mean_absolute_difference_as_percent_of_the_mean_size": 6.8, "mean_absolute_difference_in_changes_between_members_as_percent_of_their_mean_size": 3.8}, "HSE06 against r²SCAN": {"on_each_member's_sign": {"agree": 3, "disagree": 0}, "on_each_pair's_order": {"agree": 2, "disagree": 0, "too_close_to_tell": 1}, "mean_difference": -0.002, "mean_absolute_difference_as_percent_of_the_mean_size": 0.9, "mean_absolute_difference_in_changes_between_members_as_percent_of_their_mean_size": 5.6}}}, {"quantity": "the electrons' optical mass over that of the undoped host's rigid bands with as many, less one, in %", "methods_and_checks": ["Plane-wave PAW calculations in VASP 6.6.1 (our patched build) of ordered supercells with the undoped lattice, on r²SCAN's structures (with rVV10 in a layered host), with no spin–orbit coupling. Our own script unfolds their bands onto the host's. Between two shapes of cell, for 120 donors and acceptors in r²SCAN, the dopant's effect on the Fermi level differed by a median of 0.006 eV (2% of its depth), and for one in ten by over 0.04 eV (9%). Its effect on the mass differed by under 4% of the mass for nine in ten."], "members": [{"member": "1.56% of the As sites (3.4×10²⁰ cm⁻³)", "r²SCAN": 3.0, "TASK": 3.0, "LAK": 3.0}, {"member": "3.12% of the As sites (6.9×10²⁰ cm⁻³)", "HSE06": 3.0, "r²SCAN": 3.0, "TASK": 3.0, "LAK": 3.0}, {"member": "3.7% of the As sites (8.1×10²⁰ cm⁻³)", "note": "In HSE06, r²SCAN, TASK and LAK its effect on the Fermi level is uncertain.", "HSE06": 3.0, "r²SCAN": 4.0, "TASK": 4.0, "LAK": 4.0}, {"member": "6.25% of the As sites (1.4×10²¹ cm⁻³)", "note": "In HSE06, r²SCAN, TASK and LAK its effect on the Fermi level is uncertain.", "HSE06": 2.0, "r²SCAN": 3.0, "TASK": 3.0, "LAK": 3.0}], "agreement": {"margin": 8.0, "all methods": {"on_each_member's_sign": {"agree": 0, "disagree": 0, "too_close_to_tell": 4}, "on_each_pair's_order": {"agree": 0, "disagree": 0, "too_close_to_tell": 6}}, "TASK against r²SCAN": {"on_each_member's_sign": {"agree": 0, "disagree": 0, "too_close_to_tell": 4}, "on_each_pair's_order": {"agree": 0, "disagree": 0, "too_close_to_tell": 6}, "mean_difference": 0.0, "mean_absolute_difference_as_percent_of_the_mean_size": null, "mean_absolute_difference_in_changes_between_members_as_percent_of_their_mean_size": null}, "LAK against r²SCAN": {"on_each_member's_sign": {"agree": 0, "disagree": 0, "too_close_to_tell": 4}, "on_each_pair's_order": {"agree": 0, "disagree": 0, "too_close_to_tell": 6}, "mean_difference": 0.0, "mean_absolute_difference_as_percent_of_the_mean_size": null, "mean_absolute_difference_in_changes_between_members_as_percent_of_their_mean_size": null}, "HSE06 against r²SCAN": {"on_each_member's_sign": {"agree": 0, "disagree": 0, "too_close_to_tell": 3}, "on_each_pair's_order": {"agree": 0, "disagree": 0, "too_close_to_tell": 3}, "mean_difference": -0.667, "mean_absolute_difference_as_percent_of_the_mean_size": null, "mean_absolute_difference_in_changes_between_members_as_percent_of_their_mean_size": null}}}, {"quantity": "the rise of the vertical absorption edge with electrons, at the undoped lattice, in eV", "methods_and_checks": ["Plane-wave PAW calculations in VASP 6.6.1 (our patched build) of ordered supercells with the undoped lattice, on r²SCAN's structures (with rVV10 in a layered host), with no spin–orbit coupling. Our own script unfolds their bands onto the host's. None of these functionals has the carriers' dynamical screening, which narrows a real doped crystal's gap, and only the hybrid has part of their exchange. The rise of the absorption edge, or of the Fermi level over the valence edge, missed our check: for 10 donors in oxides and GaN, HSE06's was always above the measured one, by a median of 0.24 eV, or 82%, and the meta-GGAs' by 0.23 to 0.29 eV. It had the right order in 39 of the 41 pairs of one lab's samples that differ by over 0.05 eV."], "members": [{"member": "1.56% of the As sites (3.4×10²⁰ cm⁻³)", "r²SCAN": 0.645, "TASK": 0.562, "LAK": 0.496}, {"member": "3.12% of the As sites (6.9×10²⁰ cm⁻³)", "HSE06": 0.734, "r²SCAN": 0.762, "TASK": 0.666, "LAK": 0.594}, {"member": "3.7% of the As sites (8.1×10²⁰ cm⁻³)", "note": "In HSE06, r²SCAN, TASK and LAK its effect on the Fermi level is uncertain.", "HSE06": 0.791, "r²SCAN": 0.825, "TASK": 0.733, "LAK": 0.657}, {"member": "6.25% of the As sites (1.4×10²¹ cm⁻³)", "note": "In HSE06, r²SCAN, TASK and LAK its effect on the Fermi level is uncertain.", "HSE06": 0.89, "r²SCAN": 0.934, "TASK": 0.876, "LAK": 0.745}], "agreement": {"margin": 0.03, "all methods": {"on_each_member's_sign": {"agree": 4, "disagree": 0}, "on_each_pair's_order": {"agree": 6, "disagree": 0}}, "TASK against r²SCAN": {"on_each_member's_sign": {"agree": 4, "disagree": 0}, "on_each_pair's_order": {"agree": 6, "disagree": 0}, "mean_difference": -0.0822, "mean_absolute_difference_as_percent_of_the_mean_size": 10.4, "mean_absolute_difference_in_changes_between_members_as_percent_of_their_mean_size": 13.2}, "LAK against r²SCAN": {"on_each_member's_sign": {"agree": 4, "disagree": 0}, "on_each_pair's_order": {"agree": 6, "disagree": 0}, "mean_difference": -0.169, "mean_absolute_difference_as_percent_of_the_mean_size": 21.3, "mean_absolute_difference_in_changes_between_members_as_percent_of_their_mean_size": 12.9}, "HSE06 against r²SCAN": {"on_each_member's_sign": {"agree": 3, "disagree": 0}, "on_each_pair's_order": {"agree": 3, "disagree": 0}, "mean_difference": -0.0353, "mean_absolute_difference_as_percent_of_the_mean_size": 4.2, "mean_absolute_difference_in_changes_between_members_as_percent_of_their_mean_size": 9.3}}}, {"quantity": "the change in the gap once the lattice is free, in eV", "methods_and_checks": ["Plane-wave PAW calculations in VASP 6.6.1 (our patched build) of ordered supercells with the undoped lattice, on r²SCAN's structures (with rVV10 in a layered host), with no spin–orbit coupling. Our own script unfolds their bands onto the host's. None of these functionals has the carriers' dynamical screening, which narrows a real doped crystal's gap, and only the hybrid has part of their exchange. The gap's narrowing by carriers missed our check: for Si in β-Ga₂O₃ and Zn in GaAs, HSE06 gave only about 12% of that inferred from measurements, and the meta-GGAs about 5%. For 11 isovalent dopants in tetrahedral hosts and In₂O₃, HSE06's change of gap, with the lattice free, always had the measured sign, and a median error of 0.02 eV, or 18% (15 to 34% in the meta-GGAs). It missed our check on the differences between one host's dopants. The array's shape matters. For 147 dopants in two shapes of cell, scaled to one concentration, r²SCAN's change of gap differed by a median of 0.012 eV (28% of it), and for one in ten by over 0.04 eV, or more than its own size. The edges are the host's own, at Γ and at Γ, and each is the mean of any states that the dopant splits, at one k-point of the cell. Its own states, a split-off one or another valley may lie further into the gap. To that is added the undoped host's change of gap, in r²SCAN, under the strain that would free the doped cell."], "members": [{"member": "3.12% of the As sites (6.9×10²⁰ cm⁻³)", "HSE06": -0.112, "r²SCAN": -0.091, "TASK": -0.106, "LAK": -0.116}, {"member": "3.7% of the As sites (8.1×10²⁰ cm⁻³)", "note": "In HSE06, r²SCAN, TASK and LAK its effect on the Fermi level is uncertain.", "HSE06": -0.185, "r²SCAN": -0.129, "TASK": -0.143, "LAK": -0.161}, {"member": "6.25% of the As sites (1.4×10²¹ cm⁻³)", "note": "In HSE06, r²SCAN, TASK and LAK its effect on the Fermi level is uncertain.", "HSE06": -0.172, "r²SCAN": -0.146, "TASK": -0.149, "LAK": -0.163}], "agreement": {"margin": 0.01, "all methods": {"on_each_member's_sign": {"agree": 3, "disagree": 0}, "on_each_pair's_order": {"agree": 2, "disagree": 1}}, "r²SCAN against HSE06": {"on_each_member's_sign": {"agree": 3, "disagree": 0}, "on_each_pair's_order": {"agree": 2, "disagree": 1}, "mean_difference": 0.0343, "mean_absolute_difference_as_percent_of_the_mean_size": 22.0, "mean_absolute_difference_in_changes_between_members_as_percent_of_their_mean_size": 47.9}, "TASK against HSE06": {"on_each_member's_sign": {"agree": 3, "disagree": 0}, "on_each_pair's_order": {"agree": 2, "disagree": 0, "too_close_to_tell": 1}, "mean_difference": 0.0237, "mean_absolute_difference_as_percent_of_the_mean_size": 15.1, "mean_absolute_difference_in_changes_between_members_as_percent_of_their_mean_size": 49.3}, "LAK against HSE06": {"on_each_member's_sign": {"agree": 3, "disagree": 0}, "on_each_pair's_order": {"agree": 2, "disagree": 0, "too_close_to_tell": 1}, "mean_difference": 0.00967, "mean_absolute_difference_as_percent_of_the_mean_size": 7.9, "mean_absolute_difference_in_changes_between_members_as_percent_of_their_mean_size": 38.4}}}, {"quantity": "the lattice's mean linear strain over the dopants' density, in Å³", "methods_and_checks": ["r²SCAN in VASP 6.6.1 (our patched build): the stress of an ordered supercell, relaxed at the undoped lattice, over the host's stiffness. Against measured lattices, for 17 dopants in Si, Ge, diamond, GaAs, GaSb and two oxides, the median error in the strain over the dopants' density was 0.25 Å³, or 9%, with every sign right, which passed our check. In those oxides, Nb's in SrTiO₃ was 1% too large, and Sn's in In₂O₃ 37% too small. It has no layered host. "], "members": [{"member": "3.12% of the As sites (6.9×10²⁰ cm⁻³)", "r²SCAN": 3.65}, {"member": "3.7% of the As sites (8.1×10²⁰ cm⁻³)", "note": "In HSE06, r²SCAN, TASK and LAK its effect on the Fermi level is uncertain.", "r²SCAN": 3.57}, {"member": "6.25% of the As sites (1.4×10²¹ cm⁻³)", "note": "In HSE06, r²SCAN, TASK and LAK its effect on the Fermi level is uncertain.", "r²SCAN": 3.34}]}]}